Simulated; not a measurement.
{"formula": "Rb2MoSe4", "space_group": "Pnma", "property": "refractive index and optical absorption", "method": {"name": "r²SCAN+rVV10 by independent particles, moved to HSE06's gap, without excitons, local fields, phonons or spin–orbit coupling", "program": "dft", "known_error": "In our tests on 54 crystals with direct gaps over 1.2 eV, it missed the refractive index measured below the gap by 3% on average, while Abbe numbers were about a quarter too high, and absorption near the edge was often only half the measured."}, "notes": ["The onsets share the error of HSE06's gap. In our tests on 150 semiconductors to which it gave 1 to 4 eV, HSE06 missed the measured gap by 0.3 eV on average, and was up to about 1 eV too narrow in ionic ones.", "The remaining notes are on the crystal's structure and ground state.", "The gap in r²SCAN+rVV10 is typically 20 to 30% too narrow, by our tests."], "values": {"refractive_index_at_long_wavelengths": 2.55, "electronic_permittivity": 6.52, "refractive_index_at_589_nm": 3.68, "refractive_index_at_589_nm_by_polarisation": {"along a": 3.78, "along b": 3.42, "along c": 3.87}, "birefringence_at_long_wavelengths": 0.086, "birefringence_at_589_nm": 0.447, "abbe_number": null, "onset_of_direct_absorption_at_1_per_μm_eV": 1.78, "onset_above_band_gap_eV": 0.21, "onset_of_direct_absorption_at_10_per_μm_eV": 2.03, "direct_absorption_at_589_nm_per_μm": 16, "efficiency_of_an_ideal_solar_cell_0.5_μm_thick_by_direct_absorption_percent": 24.6}, "structure": {"cell": {"a": 9.979, "b": 7.208, "c": 12.709}, "sites": [["Rb", "4c", 0.0454, 0.25, 0.1583], ["Rb", "4c", 0.3393, 0.25, 0.889], ["Mo", "4c", 0.249, 0.25, 0.5732], ["Se", "4c", 0.2133, 0.25, 0.3934], ["Se", "4c", 0.477, 0.25, 0.6131], ["Se", "8d", 0.1477, 0.5074, 0.6454]], "relaxed_in": "r²SCAN+rVV10", "starting_structure": "a calculated one from the Materials Project"}, "ground_state": {"method": "r²SCAN+rVV10", "program": "dft", "energy_above_hull_meV_per_atom": 0, "magnetic_order": "none"}, "notes_on_the_results": {"notes": ["Every transition is moved up by 0.43 eV, which makes the least direct gap 1.57 eV, as in HSE06. That is also its band gap.", "The transition across r²SCAN+rVV10's least direct gap, at Γ, is forbidden or nearly so: its Kane energy 2|p|²/m is under 0.01 eV. The first transition at that point whose mean Kane energy is 1 eV or more lies 0.53 eV higher.", "Some polarisation reaches 1 per μm at 1.71 eV, and at 1.98 eV all of them do, a spread of 0.27 eV. By axis, it is first reached at 1.98 eV along a, 1.71 eV along b and 1.82 eV along c.", "Up to 9 eV, the mean ε₂, smoothed by 0.1 eV, has peaks of 8.1 at 2.3 eV, 7.8 at 3.7 eV and 4.5 at 6.0 eV.", "Light of 589 nm lies above the direct gap, so the index there is the real part of a complex one, which we haven't tested and which can change fast with the wavelength. The mean index doesn't rise from 656 nm to 486, where it is 3.35 and 2.66, so it has no Abbe number.", "Sunlight (AM1.5G) offers 26.6 mA/cm² above the band gap of 1.57 eV, of which a film 500 nm thick on a mirror, with no reflection at its front, absorbs 21.1. With only the radiative loss of a perfect absorber with that gap, a film's efficiency would be 24.6%."]}, "run_times": {"this_property": ["HSE06 single point with band energies (28 atoms, 8 k-points, bands at 4 k-points): 45 s on 32 vCPUs (AMD EPYC).", "r²SCAN+rVV10 single point with independent-particle optics (28 atoms, 24 k-points, 369 bands, k·p interpolation between the k-points): 84 s on 16 vCPUs (AMD EPYC).", "r²SCAN+rVV10 single point with independent-particle optics (28 atoms, 24 k-points, 1 k-point for the optics, 66 empty bands): 52 s on 16 vCPUs (AMD EPYC).", "Together these used 60 vCPU-minutes."]}}